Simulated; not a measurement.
{"formula": "Hf(HPO4)2·H2O", "space_group": "P2_1/c", "property": "point defect", "of": {"defect": "O vacancy", "site_is_one_of": [["O", "4e", 0.0476, 0.0296, 0.9112], ["O", "4e", 0.0933, 0.2416, 0.7207], ["O", "4e", 0.1243, 0.1554, 0.5737], ["O", "4e", 0.138, 0.5642, 0.9068], ["O", "4e", 0.2719, 0.722, 0.7658], ["O", "4e", 0.3336, 0.5785, 0.5622], ["O", "4e", 0.3704, 0.1668, 0.908], ["O", "4e", 0.437, 0.0377, 0.5737], ["O", "4e", 0.4769, 0.2459, 0.7893]]}, "method": {"name": "DD-RSH-CAM supercell at one k-point, with the atoms held where r²SCAN+rVV10 left them after a search in PBEsol, and corrected for its size", "program": "VASP 6.6.1, with our DFT code for the band gap and the permittivities, and pydefect 0.10.1 for the correction", "known_error": "Seven anion vacancies' levels were 0.2 eV from measured ones on average."}, "notes": ["The remaining notes are on the crystal's structure and ground state.", "The gap in r²SCAN+rVV10 is typically 20 to 30% too narrow, by our tests."], "caution": "Some of these results are doubtful; see the notes after them.", "values": {"host_band_gap_eV": 10.51, "stable_charges": [0], "further_charges_may_be_stable": true, "transition_levels": []}, "structure": {"cell": {"a": 8.872, "b": 5.125, "c": 16.065, "beta": 111.76}, "sites": [["Hf", "4e", 0.2412, 0.2498, 0.4892], ["H", "4e", 0.16, 0.1012, 0.2437], ["H", "4e", 0.2073, 0.6189, 0.2508], ["H", "4e", 0.3251, 0.77, 0.3305], ["H", "4e", 0.4286, 0.7416, 0.7302], ["P", "4e", -0.0057, 0.7502, 0.3845], ["P", "4e", 0.4779, 0.757, 0.6074], ["O", "4e", 0.0476, 0.0296, 0.9112], ["O", "4e", 0.0933, 0.2416, 0.7207], ["O", "4e", 0.1243, 0.1554, 0.5737], ["O", "4e", 0.138, 0.5642, 0.9068], ["O", "4e", 0.2719, 0.722, 0.7658], ["O", "4e", 0.3336, 0.5785, 0.5622], ["O", "4e", 0.3704, 0.1668, 0.908], ["O", "4e", 0.437, 0.0377, 0.5737], ["O", "4e", 0.4769, 0.2459, 0.7893]], "relaxed_in": "r²SCAN+rVV10", "starting_structure": "a calculated one from the Materials Project"}, "ground_state": {"method": "r²SCAN+rVV10", "program": "our DFT code", "energy_above_hull_meV_per_atom": 0, "magnetic_order": "none"}, "notes_on_the_results": {"notes": ["From another starting structure this defect rearranged the whole cell, so a lower form exists, its energies are upper limits, and its levels may be wrong.", "Charges from +2 to 0 were calculated, in a supercell of 128 atoms whose images lie 10.2 Å apart. There, at one mean-value k-point, away from Γ, VASP relaxed eight defect structures with PBEsol, and then, with r²SCAN+rVV10, the best at each charge that the defect held. A relaxation stops, often at its first step in the second functional, once it is predicted to gain under 4 meV more in the first or 8 meV in the second, and that gain is counted. One that runs out of steps may have up to 50 meV left. The size correction (after Kumagai and Oba) uses a static permittivity of 5.3 to 7.5 by axis. Of the nine sites that O has, only three were calculated.", "VASP then ran DD-RSH-CAM on one of the defect's structures and on the perfect cell, with the atoms held. Those are the states that were stable in r²SCAN or might become so, and the hybrid hasn't tested any other charge. The valence-band top is the perfect cell's highest level, moved by r²SCAN's step from its k-point to the true top, and the gap of 10.5 eV is DD-RSH-CAM's by our DFT code. These values leave out spin–orbit coupling, which narrows the ground state's gap by 0.05 eV. DD-RSH-CAM's share of exact exchange falls from 100% at short range to 37% at long range, which is the inverse of the crystal's electronic permittivity, and is half way between at 0.4 Å. Where a band edge is made of d levels whose shell isn't full, DD-RSH-CAM's gap can be far too wide: by 1 to 3 eV in the monoxides from MnO to NiO (Liu et al., 2020, J. Phys.: Condens. Matter 32, 015502). In our tests it is 0.7 eV too wide in TiO₂, whose shell is empty, and in LiCoO₂, whose cobalt has no moment, it is 6.5 eV where HSE06 gives 4.2.", "The defect is neutral at every Fermi level, with no level found in the gap. No positive state was found to be stable in the gap. No negative state was found to be stable in the gap.", "Counting from the valence-band top, the study from r²SCAN+rVV10's energies, in HSE06's gap of 7.7 eV, has no level in the gap.", "At a charge of 0, its 2 nearest H (at first 0.97 Å away) move by 0.4 to 0.8 Å inwards.", "At a charge of 0, DD-RSH-CAM leaves a force of 1.3 eV/Å, net of any in the perfect cell, on an atom, so that state might gain up to some tenths of an eV by relaxing.", "It didn't settle on every site, so a lower one may have been missed. No run was made at a negative charge, since the search stops where PBEsol shows no level of the defect's own for more electrons, so such a state isn't ruled out."]}, "run_times": {"this_property": ["Our DFT code, r²SCAN DFPT permittivity and Born charges with their ground state (64 atoms, 18 k-points, further k-points of its own for the field's response): 27 s on 16 vCPUs (AMD EPYC).", "Our DFT code, RPA@r²SCAN dielectric matrix at one q-point with its ground state (64 atoms, 2 k-points, 2,830 empty bands, 100 eV screening cutoff): 3.2 min on 16 vCPUs (AMD EPYC).", "Our DFT code, DD-RSH-CAM single point (64 atoms, 8 k-points): 2.8 min on 16 vCPUs (AMD EPYC).", "Our DFT code, DD-RSH-CAM's screened stand-in single point with band energies (64 atoms, 8 k-points, bands at 1 k-point): 4.4 min on 16 vCPUs (AMD EPYC).", "Our DFT code, r²SCAN single point, 2 runs (64 atoms): 12 s (18 k-points) and 21 s (60 k-points) on 16 vCPUs (AMD EPYC).", "Our DFT code, r²SCAN single point with band energies, 3 runs (64 atoms): from 10 s (30 k-points, bands at 4 k-points) to 25 s (18 k-points, bands at 21 k-points) on 16 vCPUs (AMD EPYC), summing to 55 s.", "Our DFT code, HSE06 single point with band energies (64 atoms, 8 k-points, bands at 1 k-point): 4.8 min on 16 vCPUs (AMD EPYC).", "Our DFT code, r²SCAN DFPT Γ-point phonons, permittivity and Born charges with their ground state (64 atoms, 18 k-points): 85 min on 16 vCPUs (AMD EPYC).", "pydefect, finite-size charge corrections, 3 runs: 3 s each on 4 vCPUs (AMD EPYC), summing to 9 s.", "Its runs, timed or not, include those on the perfect crystal, and the semilocal search for the defect's structures."]}}